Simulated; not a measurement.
{"formula": "ZnNi2O4", "space_group": "I4_1/a", "property": "lattice thermal conductivity", "of": {"temperature_K": 300}, "method": {"name": "the phonons' Boltzmann equation with three-phonon, four-phonon and isotope scattering but none by spins, and wave-like tunnelling between branches, on forces from r²SCAN+U", "program": "The DFT code, phono3py 4.13 and FourPhonon 1.3, with our own scripts for the force constants", "known_error": "In our test of r²SCAN near 300 K on 44 crystals that are bonded in three dimensions, it lay typically 13% above single crystals' measured values and 50% above polycrystals', and one in ten was off by a factor of 2. None of those was a metal or a magnet, or held hydrogen."}, "notes": ["The conductivity is a mean over directions, for the perfect lattice as it is at 0 K, whether or not that survives to this temperature.", "The force constants were fitted to the forces in 100 randomly displaced supercells, without the long-range forces of Born charges, for which the crystal's gap in r²SCAN+U is too narrow.", "The forces are those of the ferromagnetic state that was calculated, at 0 K. Heat that the spins carry is left out, and so is their scattering of phonons. That scattering would lower the lattice's part, above all where the spins are disordered. In our test at 300 K, MnF₂, MnO and MnTe, and NiO and Fe₂O₃ with a U, came out at 0.7 to 1.4 times their measured conductivities, but Cr₂O₃ at 3.4 times.", "The strongest bonds set the cubic forces' share, which says little of a loosely held atom.", "The carriers' medians are weighted by the heat that each mode carries, and that of the free path needn't be the product of the other two. These medians follow whichever modes still carry the heat, so more scattering can raise them.", "Branches are counted from the lowest at each wavevector.", "The phonons' mesh has 490 wavevectors, and a listed mode's share of the heat is that of all its equivalent wavevectors together. The modes nearest Γ also stand for the longer waves that the mesh misses, so their shares, and those of the lowest frequencies, depend on the mesh.", "Tunnelling between branches is in the conductivity, and is left out of the shares of the heat and of the medians.", "The crystal is taken as perfectly ordered, and any mixing of its elements on one kind of site, as in a solid solution, would usually lower the conductivity, and greatly if their masses differ widely.", "The heat capacity and the diffusivity too are the vibrations' alone.", "Wavevectors q are in the reciprocal axes of the conventional cell.", "The remaining notes are on the crystal's structure and ground state.", "In our tests on oxides, the gap in r²SCAN with a U missed measured ones by 0.5 eV on average, and was about as often too wide as too narrow.", "r²SCAN+U can choose the wrong magnetic order, or give one to a crystal that really has none."], "values": {"conductivity_W_per_m_K": 21, "conductivity_by_axis_W_per_m_K": {"a": 21, "b": 21, "c": 23}, "isotopically_pure_conductivity_W_per_m_K": 22, "conductivity_in_100_nm_grains_W_per_m_K": 11, "conductivity_by_axis_within_one_100_nm_grain_W_per_m_K": {"a": 10, "b": 10, "c": 11}, "frequency_below_which_heat_is_carried_in_100_nm_grains_cm-1": {"50%": 104, "90%": 266}, "percent_of_heat_by_the_lowest_three_branches_in_100_nm_grains": 73, "lattice_thermal_diffusivity_mm2_per_s": 6.8, "isochoric_heat_capacity_MJ_per_m3_K": 3.15, "heat_carriers": {"median_free_path_nm": 100, "median_speed_km_per_s": 3.6, "median_lifetime_ps": 24, "percent_of_heat_capacity_that_carries_half_the_heat": 0.79}, "frequency_below_which_heat_is_carried_cm-1": {"50%": 78, "90%": 209}, "percent_of_heat_by_frequency_cm-1": {"0 to 50": 23, "50 to 100": 47, "100 to 150": 18, "150 to 200": 2, "200 to 250": 5, "250 to 300": 2, "over 300": 3}, "percent_of_heat_by_branch": {"1": 25, "2": 37, "3": 24, "4": 1, "5": 1, "6": 1, "7 to 42": 11}, "modes_that_carry_the_most_heat": [{"branch": 3, "at": "q = (1/7, 0, 0)", "equivalent_wavevectors": 4, "frequency_cm-1": 56, "speed_km_per_s": 6.7, "lifetime_ps": 63, "percent_of_heat": 6.0}, {"branch": 3, "at": "q = (1/7, 0, 1/5)", "equivalent_wavevectors": 8, "frequency_cm-1": 83, "speed_km_per_s": 6.8, "lifetime_ps": 29, "percent_of_heat": 5.0}, {"branch": 2, "at": "q = (1/7, 0, 0)", "equivalent_wavevectors": 4, "frequency_cm-1": 32, "speed_km_per_s": 4.0, "lifetime_ps": 140, "percent_of_heat": 4.7}, {"branch": 2, "at": "q = (1/7, 1/7, 1/5)", "equivalent_wavevectors": 8, "frequency_cm-1": 55, "speed_km_per_s": 3.8, "lifetime_ps": 71, "percent_of_heat": 3.4}, {"branch": 1, "at": "q = (1/7, 1/7, 0)", "equivalent_wavevectors": 4, "frequency_cm-1": 43, "speed_km_per_s": 3.7, "lifetime_ps": 120, "percent_of_heat": 2.9}, {"branch": 2, "at": "q = (1/7, 0, 1/5)", "equivalent_wavevectors": 8, "frequency_cm-1": 40, "speed_km_per_s": 3.5, "lifetime_ps": 61, "percent_of_heat": 2.8}, {"branch": 2, "at": "q = (0, 0, 1/5)", "equivalent_wavevectors": 2, "frequency_cm-1": 33, "speed_km_per_s": 3.9, "lifetime_ps": 160, "percent_of_heat": 2.7}, {"branch": 1, "at": "q = (0, 0, 1/5)", "equivalent_wavevectors": 2, "frequency_cm-1": 33, "speed_km_per_s": 3.9, "lifetime_ps": 160, "percent_of_heat": 2.7}], "heat_capacity_weighted_anharmonic_linewidth_percent_of_frequency": 1.0, "cubic_forces_at_classical_thermal_displacements_percent_of_harmonic": 16, "four_phonon_percent_of_heat_carrying_phonons_scattering": 3, "tunnelling_percent_of_conductivity": 2}, "structure": {"origin_choice": 2, "cell": {"a": 5.861, "c": 8.013}, "sites": [["Zn", "4a", 0, 0.25, 0.125], ["Ni", "8d", 0, 0, 0.5], ["O", "16f", 0.0225, 0.0224, 0.7356]], "relaxed_in": "r²SCAN+U (U = 2.4 eV on Ni)", "starting_structure": "a calculated one from the Materials Project"}, "ground_state": {"method": "r²SCAN+U", "program": "dft", "energy_above_hull_meV_per_atom": 0, "magnetic_order": "ferromagnetic"}, "notes_on_the_results": {"notes": ["The conductivity would be 3% higher without four-phonon scattering, and 1% lower in the relaxation-time approximation.", "Our own correction for the longest sound waves, which phono3py's mesh samples poorly, gives 16% of the conductivity.", "The grains' walls are taken to scatter every phonon. The conductivity in grains includes 0.38 W/(m K) of tunnelling, which was calculated again with the walls' scattering added to the modes' widths. The values by axis within one grain include tunnelling.", "By the fitted force constants, the lowest optical mode at Γ is 168 cm⁻¹, moving the atoms mostly perpendicular to c, with 89% of its kinetic energy on Zn and 11% on O; and the lowest mode of the waves that double the cell, at q = (1/2, 0, 1/2), is 94 cm⁻¹, with 51% of its kinetic energy on Ni, 27% on O and 22% on Zn. A mode can be low because its atoms are heavy, so these shares needn't show which atom is held most loosely.", "A separate calculation of its harmonic spectrum, by frozen waves, found no imaginary mode at its own wavevectors.", "The remaining notes are on the crystal's structure and ground state.", "The crystal's relaxation began in space group P-1 with 14 atoms in the primitive cell, and ended within 0.03 Å of the higher symmetry of space group I4_1/a."]}, "run_times": {"this_property": ["Drawing of randomly displaced supercells: 2 s on 4 vCPUs (Intel Xeon).", "r²SCAN+U single point, 104 runs (spin-polarised): from 26 s (42 atoms, 45 k-points) to 9.3 min (70 atoms, 72 k-points) on 16 vCPUs, summing to 3.0 h.", "phono3py and FourPhonon, phonon Boltzmann transport with three-phonon scattering and randomly sampled four-phonon processes, after a fit of force constants to given forces (14 atoms, 490 three-phonon q-points): 5.6 min on 16 vCPUs (AMD EPYC).", "Together these used 50 vCPU-hours."]}}